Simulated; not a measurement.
{"formula": "HgInNpI6", "space_group": "P312", "property": "relaxed structure and formation energy", "method": {"name": "r²SCAN+U (U = 1 eV on Np)", "program": "dft", "known_error": "On 18 oxides and halides of Np and Pu in our tests, each left out of the fit of its elements' energies, it missed measured formation enthalpies by 0.04 eV per atom on average, but, partly against estimated enthalpies, it put some halides 0.05 to 0.27 too low."}, "notes": ["The values with spin–orbit coupling rest on a further run, with no atom moved and the spins started along c. All the others leave it out.", "The hull is built from a list of measured and predicted phases of these elements, in the same method. Most of those were relaxed by a learned potential and then loosely by DFT, which in a few left the potential's cell as it was.", "The energies of the metals with a U, and of O₂, F₂ and Cl₂, each have a shift that is fitted to measured formation enthalpies.", "In our tests on halides, partly against estimated enthalpies, the method favoured trivalent Np too much, by up to 0.25 eV per atom, which bears on the energy above the hull.", "Our list of phases has no other structure of this formula, so none was compared.", "The moments on neptunium are the spins alone, without the orbital moment, which opposes the spin and is usually as large or larger. The real moments on neptunium, and their order, may be quite different, or they may vanish.", "Neptunium has no stable isotope, so this crystal is radioactive.", "The formation energy isn't corrected for spin–orbit coupling.", "In our tests on NpO₂ and PuO₂, the gap in r²SCAN+U was 0.9 to 1.4 eV too narrow (against the measured gaps in McCleskey et al., J. Appl. Phys. 113, 013515, 2013).", "With spin–orbit coupling a gap in r²SCAN+U is usually too narrow, so it needn't be nearer the real one than the gap without.", "r²SCAN+U can choose the wrong magnetic order, or give one to a crystal that really has none."], "caution": "Some of these results are doubtful; see the notes after them.", "values": {"formation_energy_eV_per_atom": -0.864, "energy_above_hull_meV_per_atom": 62, "band_gap_eV": 1.4, "gap_is_direct": true, "least_direct_gap_eV": 1.4, "density_g_per_cm3": 4.62, "volume_Å3_per_atom": 52.45, "magnetic_order": "ferromagnetic", "kind_of_order_is_decided_in_this_method": false, "net_moment_μB_per_formula_unit": 4.0, "band_gap_with_spin_orbit_eV": 1.17, "dimensions_of_bonding": 3, "is_polar": false, "nearest_neighbours_Å": {"In–I": 2.95, "Np–I": 3.14, "Hg–I": 3.94}, "neighbours": {"Hg": "6 I at 3.94 Å", "In": "6 I at 2.95 Å [InI₆ octahedron]", "Np": "6 I at 3.14 Å [NpI₆ octahedron, angles 83 to 93°]", "I": "1 In at 2.95 Å, 1 Np at 3.14 Å and 1 Hg at 3.94 Å"}, "lowest_mixture_of_other_formulas": [{"formula": "InI3", "space_group": "C2/m", "share_of_atoms": 0.444, "formation_energy_eV_per_atom": -0.632, "structure_is_by_analogy": true}, {"formula": "NpI3", "space_group": "Cmcm", "share_of_atoms": 0.444, "formation_energy_eV_per_atom": -1.453, "structure_is_from": "the Materials Project"}, {"formula": "Hg", "share_of_atoms": 0.111}], "energy_above_that_mixture_meV_per_atom": 62}, "structure": {"cell": {"a": 7.679, "c": 9.245}, "sites": [["Hg", "1a", 0, 0, 0], ["In", "1d", "1/3", "2/3", 0.5], ["Np", "1f", "2/3", "1/3", 0.5], ["I", "6l", 0.0191, 0.3604, 0.3112]], "relaxed_in": "r²SCAN+U (U = 1 eV on Np)", "before_relaxation": {"source": "a calculated one from the Alexandria database", "space_group": "P312", "cell": {"a": 7.823, "c": 9.086}, "sites": [["Hg", "1a", 0, 0, 0], ["In", "1d", "1/3", "2/3", 0.5], ["Np", "1f", "2/3", "1/3", 0.5], ["I", "6l", 0.0066, 0.3657, 0.3088]]}}, "notes_on_the_results": {"notes": ["DFT reaches this structure both by itself and after a learned potential has taken the relaxation's first steps. No distortion of lower symmetry was looked for, except any that an order of spins or orbitals brings, so the crystal may be unstable against one.", "Through its 6 I, Hg shares corners with 6 In and 6 Np. Through its 6 I, In shares edges with 3 Np, and corners with 6 Hg. Through its 6 I, Np shares edges with 3 In, and corners with 6 Hg.", "The formation energy is relative to solid Hg, tetragonal In, Np's fitted energy and solid I₂.", "The magnetic order is undecided, since the lowest states are too close to rank with confidence. The spins lie 7.6 Å or more apart and hardly couple, so they would be paramagnetic at all but the lowest temperatures.", "The gap depends on the order: in r²SCAN+U and on the same k-points, another state, with opposed spins and no net moment, has a gap that is 0.07 eV wider.", "An order of the f orbitals strains the crystal by up to 0.9% and shifts atoms by up to 0.04 Å, which is averaged out in the structure that is given.", "Occupations of the f shells' natural orbitals, out of 1 for each spin, with U = 1 eV on Np: Np, majority 1.00 × 2, 0.99 × 2, 0.05, 0.04, 0.01 and minority 0.04, 0.03 × 2, 0.01 × 3, 0.00. These 5f orbitals are found without spin–orbit coupling, which would mix them, so the real states are combinations of them.", "The electrons with a U may settle in several states, and this is the lowest that a search found in this cell. The orbitals with a U have less symmetry than the starting structure, and the atoms were free to follow.", "The band gap is direct, at A. Both edges of the gap belong to the majority spin."]}, "run_times": {"relaxation_and_ground_state": ["The learned potential PET-OMat, first guess at the structure, which DFT may not use (9 atoms): 14 s on 4 vCPUs (AMD EPYC).", "r²SCAN+U single point, 26 runs (spin-polarised): from 34 s (9 atoms, 16 k-points, light settings) to 15 min (9 atoms, 3×3×3 k-mesh) on 4 vCPUs (Intel Xeon), summing to 1.7 h.", "r²SCAN+U single point, 2 runs (18 atoms, 12 k-points, spin-polarised, light settings): 21 to 74 s each on 16 vCPUs (Intel Xeon).", "r²SCAN+U search for the lowest filling of the orbitals, 5 runs (9 atoms, spin-polarised, light settings): from 57 s (8 k-points) to 8.0 min (2×2×2 k-mesh) on 4 vCPUs (Intel Xeon), summing to 17 min.", "r²SCAN+U relaxation, 7 runs (spin-polarised): from 1.8 min (9 atoms, 3×3×3 k-mesh, 3 steps) to 19 min (18 atoms, 42 k-points, 2 steps) on 16 vCPUs (Intel Xeon), summing to 38 min.", "r²SCAN+U relaxation (9 atoms, 3×3×3 k-mesh, spin-polarised, 5 steps): 17 min on 4 vCPUs (Intel Xeon).", "r²SCAN+U single point with band energies, 2 runs (9 atoms, 84 k-points, spin-polarised): 98 s (bands at 44 k-points) and 2.7 min (bands at 5 k-points) on 16 vCPUs (Intel Xeon).", "r²SCAN+U single point with band energies (9 atoms, 18 k-points, bands at 12 k-points, spin-polarised): 2.9 min on 4 vCPUs (Intel Xeon).", "r²SCAN+U+SOC single point with band energies, 2 runs (9 atoms, 18 k-points): 5.9 min (bands at 12 k-points) and 33 min (with a search for the band edges over many further k-points) on 16 vCPUs (Intel Xeon).", "Together these used 31 vCPU-hours."]}}